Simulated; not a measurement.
{"pair": "Li–S", "atomic_numbers": [3, 16], "series": ["Short-range repulsion between Li and another atom", "Short-range repulsion between S and another atom"], "about": "The energy of two neutral atoms as they're pushed together, over that of the separate atoms in the same method. It sets how an ion scatters and slows in plasma etching, sputtering and implantation. Each value is that of the lowest electronic state found with the nuclei at rest. A real collision can be too fast to stay in that state, and can eject electrons, and in a solid the neighbours change the last few eV.", "method": "All-electron calculations in PySCF, spin-unrestricted, with scalar relativity (spin-free X2C), Gaussian nuclei, density fitting and no spin–orbit coupling. The basis is Dyall's uncontracted all-electron triple-zeta one, to which we added even-tempered diffuse functions, and d and f functions in its gaps. It has no counterpoise correction. Of the functionals, r²SCAN is the main one, and only ωB97M-V has a term for dispersion.", "search": "At each distance r²SCAN searched the spins and the numbers of filled σ, π, δ and φ orbitals, in the like double-zeta basis, with real orbitals and the symmetry C2v. It moved one electron at a time, tried the neighbouring distances' configurations and orbitals, and tried opposite spins on the two atoms. The other methods ranked up to twelve of its configurations within 2 eV of its lowest, in that basis. Its own lowest few and each of theirs were then run in the triple-zeta basis, where each method gives its lowest. They all start from r²SCAN's orbitals, so they can miss a state that it puts higher or lacks, as where Hartree–Fock would part the two spins further, or slide into another of the same symmetry. No solution's stability was tested, so one may be a saddle point, and too high. For each free atom, up to eight within 2 eV were run in every method. A d-block atom was also run from every high-spin filling of its s and d orbitals, and of their hybrids. Under about 100 eV, Hartree–Fock then made a like search of its own for the pair, and gives the lower of its two results. MP2 and CCSD(T) weren't run on that search's states.", "correlated_methods": "CCSD(T) is unrestricted MP2 in the triple-zeta basis, plus the difference between CCSD(T) and MP2 in the double-zeta one, without its highest empty orbitals. For the pair it's the lowest over the configurations that are lowest in r²SCAN, ωB97M-V or MP2. A run with an amplitude over 0.6 has broken down, and isn't counted, for the pair or for an atom. CCSD(T) also needs the same Hartree–Fock determinant in both bases. So under 100 eV it isn't given where a jump in the difference between their MP2 correlation energies suggests otherwise, as at about 0.2% of points. MP2 and CCSD(T) correlate all 19 electrons.", "formulas": "ZBL, Kr–C and Molière aren't calculations of this pair. They're the general screened Coulomb formulas that simulators of sputtering and implantation use, with the last two on Firsov's screening length, as in SDTrimSP's manual (Mutzke et al., report IPP 2019-02).", "numerical_checks": "A sample of 89 pairs was searched again, about twice as widely. Atoms with open d shells are the hardest to search, and there is one such atom in 39 of those pairs, and two in 14. Of the sample's 1845 distances, the second search was over 0.05 eV lower at 5 (at worst by 0.08 eV, for Mg–La at 2.2 Å, or 4% of its energy of 2.11 eV), and the first at 4 (at worst by 0.12 eV, for Br–Zr at 2 Å, or 7.1% of its energy of -1.67 eV). At 24 test geometries of 12 pairs, a much finer grid, exact integrals on the same density, and dropping fewer nearly dependent functions each moved r²SCAN's repulsion by at most 0.004 eV, and at most 0.7%.", "lab_check": "This sort of pair hasn't been checked against measurements, which we have only for pairs of noble gases. Pairs of noble gases missed our check against 26 curves of 14 pairs, which were fitted to the scattering of fast beams between 1954 and 1974, and mostly come from one review (Leonas, Sov. Phys. Usp. 15, 266 (1973)). At the middles of those curves, from 0.4 to 78 eV, r²SCAN's closest approach is off by a mean 5.4% (the mark was 5%, the signed mean is +3.7% and the worst 13%), CCSD(T)'s by 5.4% and the ZBL formula's by 9.7%. In its changes between pairs, of a mean 0.61 Å, r²SCAN is off by 21% (the mark was a third), with the right sign in 219 of the 222 over 0.1 Å.", "doubts": ["Some of these results are doubtful; see the notes after them."], "free_atoms_in_r²SCAN": {"Li": {"spin": 1, "highest_filled_level_eV": -3.26}, "S": {"spin": 2, "highest_filled_level_eV": -6.39}}, "energies_eV": [{"distance_Å": 0.05, "r²SCAN": 9862.6, "LDA": 9861.8, "PBE0": 9862.8, "ωB97M-V": 9863.5, "Hartree–Fock": 9865.8, "MP2": 9862.7, "CCSD(T)": 9863.1, "ZBL": 9709.9, "Kr–C": 10074.5, "Molière": 9589.3}, {"distance_Å": 0.07, "r²SCAN": 6307.6, "LDA": 6305.8, "PBE0": 6307.7, "ωB97M-V": 6308.6, "Hartree–Fock": 6310.8, "MP2": 6307.6, "CCSD(T)": 6308.0, "ZBL": 6147.7, "Kr–C": 6422.0, "Molière": 6107.8}, {"distance_Å": 0.1, "r²SCAN": 3763.9, "LDA": 3761.8, "PBE0": 3763.7, "ωB97M-V": 3764.4, "Hartree–Fock": 3766.5, "MP2": 3763.4, "CCSD(T)": 3763.8, "ZBL": 3645.6, "Kr–C": 3834.8, "Molière": 3655.7}, {"distance_Å": 0.125, "r²SCAN": 2651.5, "LDA": 2649.3, "PBE0": 2651.2, "ωB97M-V": 2651.7, "Hartree–Fock": 2653.7, "MP2": 2650.7, "CCSD(T)": 2651.0, "ZBL": 2566.3, "Kr–C": 2712.9, "Molière": 2591.6}, {"distance_Å": 0.15, "r²SCAN": 1962.5, "LDA": 1960.1, "PBE0": 1962.1, "ωB97M-V": 1962.4, "Hartree–Fock": 1964.5, "MP2": 1961.5, "CCSD(T)": 1961.8, "ZBL": 1895.0, "Kr–C": 2014.1, "Molière": 1927.0}, {"distance_Å": 0.2, "r²SCAN": 1198.0, "LDA": 1195.0, "PBE0": 1197.7, "ωB97M-V": 1197.9, "Hartree–Fock": 1201.6, "MP2": 1197.9, "CCSD(T)": 1198.0, "ZBL": 1133.1, "Kr–C": 1220.9, "Molière": 1171.1}, {"distance_Å": 0.25, "r²SCAN": 805.5, "LDA": 802.3, "PBE0": 805.4, "ωB97M-V": 805.7, "Hartree–Fock": 809.8, "MP2": 806.0, "CCSD(T)": 806.2, "ZBL": 733.6, "Kr–C": 804.4, "Molière": 775.1}, {"distance_Å": 0.3, "r²SCAN": 568.5, "LDA": 565.5, "PBE0": 568.6, "ωB97M-V": 568.8, "Hartree–Fock": 573.0, "MP2": 569.5, "CCSD(T)": 569.7, "ZBL": 500.4, "Kr–C": 559.6, "Molière": 544.0}, {"distance_Å": 0.35, "r²SCAN": 408.6, "LDA": 405.9, "PBE0": 408.6, "ωB97M-V": 408.7, "Hartree–Fock": 412.4, "MP2": 409.3, "CCSD(T)": 409.4, "ZBL": 354.5, "Kr–C": 404.5, "Molière": 398.7}, {"distance_Å": 0.4, "r²SCAN": 296.7, "LDA": 294.4, "PBE0": 296.7, "ωB97M-V": 296.7, "Hartree–Fock": 299.8, "MP2": 297.0, "CCSD(T)": 297.1, "ZBL": 258.6, "Kr–C": 300.8, "Molière": 302.0}, {"distance_Å": 0.45, "r²SCAN": 217.6, "LDA": 215.5, "PBE0": 217.5, "ωB97M-V": 217.5, "Hartree–Fock": 220.2, "MP2": 217.7, "CCSD(T)": 217.7, "ZBL": 193.2, "Kr–C": 228.7, "Molière": 234.7}, {"distance_Å": 0.5, "r²SCAN": 161.3, "LDA": 159.4, "PBE0": 161.3, "ωB97M-V": 161.2, "Hartree–Fock": 163.6, "MP2": 161.3, "CCSD(T)": 161.4, "ZBL": 147.2, "Kr–C": 177.0, "Molière": 186.1}, {"distance_Å": 0.6, "r²SCAN": 92.19, "LDA": 90.49, "PBE0": 92.21, "ωB97M-V": 92.05, "Hartree–Fock": 94.25, "MP2": 92.17, "CCSD(T)": 92.2, "ZBL": 89.52, "Kr–C": 110.5, "Molière": 122.4}, {"distance_Å": 0.7, "r²SCAN": 55.94, "LDA": 54.35, "PBE0": 55.96, "ωB97M-V": 55.79, "Hartree–Fock": 57.87, "MP2": 55.96, "CCSD(T)": 55.98, "ZBL": 57.21, "Kr–C": 72.1, "Molière": 83.98}, {"distance_Å": 0.8, "r²SCAN": 36.19, "LDA": 34.7, "PBE0": 36.19, "ωB97M-V": 36.02, "Hartree–Fock": 38.03, "MP2": 36.27, "CCSD(T)": 36.26, "ZBL": 37.95, "Kr–C": 48.65, "Molière": 59.29}, {"distance_Å": 0.9, "r²SCAN": 24.67, "LDA": 23.33, "PBE0": 24.64, "ωB97M-V": 24.49, "Hartree–Fock": 26.42, "MP2": 24.83, "CCSD(T)": 24.8, "ZBL": 25.92, "Kr–C": 33.75, "Molière": 42.7}, {"distance_Å": 1.0, "r²SCAN": 17.06, "LDA": 15.88, "PBE0": 17.01, "ωB97M-V": 16.86, "Hartree–Fock": 18.7, "MP2": 17.25, "CCSD(T)": 17.23, "ZBL": 18.12, "Kr–C": 23.94, "Molière": 31.22}, {"distance_Å": 1.1, "r²SCAN": 11.39, "LDA": 10.32, "PBE0": 11.32, "ωB97M-V": 11.19, "Hartree–Fock": 12.96, "MP2": 11.56, "CCSD(T)": 11.55, "ZBL": 12.91, "Kr–C": 17.31, "Molière": 23.08}, {"distance_Å": 1.2, "r²SCAN": 7.084, "LDA": 6.117, "PBE0": 7.028, "ωB97M-V": 6.894, "Hartree–Fock": 8.604, "MP2": 7.23, "CCSD(T)": 7.231, "ZBL": 9.343, "Kr–C": 12.71, "Molière": 17.22}, {"distance_Å": 1.3, "r²SCAN": 3.892, "LDA": 3.042, "PBE0": 3.864, "ωB97M-V": 3.728, "Hartree–Fock": 5.359, "MP2": 4.029, "CCSD(T)": 4.036, "ZBL": 6.855, "Kr–C": 9.46, "Molière": 12.94}, {"distance_Å": 1.4, "r²SCAN": 1.596, "LDA": 0.854, "PBE0": 1.601, "ωB97M-V": 1.461, "Hartree–Fock": 3.016, "MP2": 1.735, "CCSD(T)": 1.745, "ZBL": 5.089, "Kr–C": 7.118, "Molière": 9.787}, {"distance_Å": 1.5, "r²SCAN": -0.006, "LDA": -0.659, "PBE0": 0.028, "ωB97M-V": -0.118, "Hartree–Fock": 1.371, "MP2": 0.138, "CCSD(T)": 0.149, "ZBL": 3.819, "Kr–C": 5.405, "Molière": 7.44}, {"distance_Å": 1.6, "r²SCAN": -1.092, "LDA": -1.672, "PBE0": -1.034, "ωB97M-V": -1.185, "Hartree–Fock": 0.251, "MP2": -0.941, "CCSD(T)": -0.929, "ZBL": 2.895, "Kr–C": 4.136, "Molière": 5.681}], "closest_approach": {"about": "The turning point of a head-on collision with that energy in the centre-of-mass frame, by interpolating each method's energies.", "values": [{"energy_eV": 1, "distance_Å": {"r²SCAN": 1.433, "LDA": 1.392, "PBE0": 1.434, "ωB97M-V": 1.426, "Hartree–Fock": 1.525, "MP2": 1.442, "CCSD(T)": 1.442, "ZBL": 2.016, "Kr–C": 2.168, "Molière": 2.275}, "formulas'_errors_in_%_of_r²SCAN's_distance": {"ZBL": 40.7, "Kr–C": 51.3, "Molière": 58.8}, "of_the_methods_but_Hartree–Fock": {"spread_in_%_of_r²SCAN's_distance": 3.5, "against_ZBL": "all stop the atoms closer together"}}, {"energy_eV": 3, "distance_Å": {"r²SCAN": 1.335, "LDA": 1.302, "PBE0": 1.334, "ωB97M-V": 1.329, "Hartree–Fock": 1.401, "MP2": 1.341, "CCSD(T)": 1.341, "ZBL": 1.587, "Kr–C": 1.723, "Molière": 1.843}, "formulas'_errors_in_%_of_r²SCAN's_distance": {"ZBL": 18.9, "Kr–C": 29.1, "Molière": 38.0}, "of_the_methods_but_Hartree–Fock": {"spread_in_%_of_r²SCAN's_distance": 3.0, "against_ZBL": "all stop the atoms closer together"}}, {"energy_eV": 10, "distance_Å": {"r²SCAN": 1.129, "LDA": 1.107, "PBE0": 1.128, "ωB97M-V": 1.125, "Hartree–Fock": 1.165, "MP2": 1.133, "CCSD(T)": 1.133, "ZBL": 1.179, "Kr–C": 1.281, "Molière": 1.392}, "formulas'_errors_in_%_of_r²SCAN's_distance": {"ZBL": 4.4, "Kr–C": 13.4, "Molière": 23.3}, "of_the_methods_but_Hartree–Fock": {"spread_in_%_of_r²SCAN's_distance": 2.3, "against_ZBL": "all stop the atoms closer together"}}, {"energy_eV": 30, "distance_Å": {"r²SCAN": 0.848, "LDA": 0.836, "PBE0": 0.848, "ωB97M-V": 0.846, "Hartree–Fock": 0.864, "MP2": 0.849, "CCSD(T)": 0.849, "ZBL": 0.861, "Kr–C": 0.934, "Molière": 1.013}, "formulas'_errors_in_%_of_r²SCAN's_distance": {"ZBL": 1.5, "Kr–C": 10.1, "Molière": 19.5}, "of_the_methods_but_Hartree–Fock": {"spread_in_%_of_r²SCAN's_distance": 1.6, "against_ZBL": "all stop the atoms closer together"}}, {"energy_eV": 100, "distance_Å": {"r²SCAN": 0.585, "LDA": 0.582, "PBE0": 0.585, "ωB97M-V": 0.584, "Hartree–Fock": 0.589, "MP2": 0.585, "CCSD(T)": 0.585, "ZBL": 0.577, "Kr–C": 0.623, "Molière": 0.653}, "formulas'_errors_in_%_of_r²SCAN's_distance": {"ZBL": -1.4, "Kr–C": 6.5, "Molière": 11.6}, "of_the_methods_but_Hartree–Fock": {"spread_in_%_of_r²SCAN's_distance": 0.6, "against_ZBL": "all stop the atoms farther apart"}}, {"energy_eV": 300, "distance_Å": {"r²SCAN": 0.3982, "LDA": 0.397, "PBE0": 0.3982, "ωB97M-V": 0.3982, "Hartree–Fock": 0.3999, "MP2": 0.3984, "CCSD(T)": 0.3985, "ZBL": 0.376, "Kr–C": 0.4005, "Molière": 0.4012}, "formulas'_errors_in_%_of_r²SCAN's_distance": {"ZBL": -5.6, "Kr–C": 0.6, "Molière": 0.8}, "of_the_methods_but_Hartree–Fock": {"spread_in_%_of_r²SCAN's_distance": 0.4, "against_ZBL": "all stop the atoms farther apart"}}, {"energy_eV": 1000, "distance_Å": {"r²SCAN": 0.2217, "LDA": 0.2213, "PBE0": 0.2217, "ωB97M-V": 0.2217, "Hartree–Fock": 0.2222, "MP2": 0.2217, "CCSD(T)": 0.2217, "ZBL": 0.2136, "Kr–C": 0.2229, "Molière": 0.2182}, "formulas'_errors_in_%_of_r²SCAN's_distance": {"ZBL": -3.6, "Kr–C": 0.6, "Molière": -1.6}, "of_the_methods_but_Hartree–Fock": {"spread_in_%_of_r²SCAN's_distance": 0.2, "against_ZBL": "all stop the atoms farther apart"}}, {"energy_eV": 3000, "distance_Å": {"r²SCAN": 0.1157, "LDA": 0.1157, "PBE0": 0.1157, "ωB97M-V": 0.1157, "Hartree–Fock": 0.1158, "MP2": 0.1157, "CCSD(T)": 0.1157, "ZBL": 0.1134, "Kr–C": 0.1173, "Molière": 0.1139}, "formulas'_errors_in_%_of_r²SCAN's_distance": {"ZBL": -2.0, "Kr–C": 1.4, "Molière": -1.6}, "of_the_methods_but_Hartree–Fock": {"spread_in_%_of_r²SCAN's_distance": 0.1, "against_ZBL": "all stop the atoms farther apart"}}]}, "momentum_transfer_cross_section": {"about": "The classical scattering integral of 1 − cos θ over the impact area, at that energy in the centre-of-mass frame, by our own quadrature. A calculated curve counts only where it's positive, so the pair's attraction is left out. The nuclear stopping is the energy that the moving atom loses to one at rest, integrated over the impact area, and so is that area times half its loss in a head-on collision. It's for the elements' mean masses, and leaves out electronic stopping.", "values": [{"energy_eV": 100, "area_Å²": {"r²SCAN": 1.39, "LDA": 1.37, "PBE0": 1.39, "ωB97M-V": 1.39, "Hartree–Fock": 1.42, "MP2": 1.39, "CCSD(T)": 1.39, "ZBL": 1.38, "Kr–C": 1.61, "Molière": 1.84}, "formulas'_errors_in_%_of_r²SCAN's_area": {"ZBL": -1.0, "Kr–C": 16.0, "Molière": 32.4}, "nuclear_stopping": {"Li on S": {"energy_in_the_laboratory_eV": 122, "eV_Å²": {"r²SCAN": 49.5, "ZBL": 49.0}}, "S on Li": {"energy_in_the_laboratory_eV": 562, "eV_Å²": {"r²SCAN": 228.0, "ZBL": 226.0}}}}, {"energy_eV": 300, "area_Å²": {"r²SCAN": 0.672, "LDA": 0.667, "PBE0": 0.672, "ωB97M-V": 0.672, "Hartree–Fock": 0.678, "MP2": 0.672, "CCSD(T)": 0.672, "ZBL": 0.621, "Kr–C": 0.715, "Molière": 0.753}, "formulas'_errors_in_%_of_r²SCAN's_area": {"ZBL": -7.7, "Kr–C": 6.4, "Molière": 12.0}, "nuclear_stopping": {"Li on S": {"energy_in_the_laboratory_eV": 365, "eV_Å²": {"r²SCAN": 71.8, "ZBL": 66.3}}, "S on Li": {"energy_in_the_laboratory_eV": 1686, "eV_Å²": {"r²SCAN": 332.0, "ZBL": 306.0}}}}, {"energy_eV": 1000, "area_Å²": {"r²SCAN": 0.247, "LDA": 0.246, "PBE0": 0.247, "ωB97M-V": 0.247, "Hartree–Fock": 0.249, "MP2": 0.248, "CCSD(T)": 0.248, "ZBL": 0.222, "Kr–C": 0.247, "Molière": 0.242}, "formulas'_errors_in_%_of_r²SCAN's_area": {"ZBL": -10.4, "Kr–C": -0.3, "Molière": -2.4}, "nuclear_stopping": {"Li on S": {"energy_in_the_laboratory_eV": 1216, "eV_Å²": {"r²SCAN": 88.0, "ZBL": 78.9}}, "S on Li": {"energy_in_the_laboratory_eV": 5620, "eV_Å²": {"r²SCAN": 407.0, "ZBL": 365.0}}}}, {"energy_eV": 3000, "area_Å²": {"r²SCAN": 0.0761, "LDA": 0.076, "PBE0": 0.0761, "ωB97M-V": 0.0761, "Hartree–Fock": 0.0763, "MP2": 0.0761, "CCSD(T)": 0.0761, "ZBL": 0.0716, "Kr–C": 0.0775, "Molière": 0.074}, "formulas'_errors_in_%_of_r²SCAN's_area": {"ZBL": -6.0, "Kr–C": 1.8, "Molière": -2.8}, "nuclear_stopping": {"Li on S": {"energy_in_the_laboratory_eV": 3649, "eV_Å²": {"r²SCAN": 81.3, "ZBL": 76.4}}, "S on Li": {"energy_in_the_laboratory_eV": 16859, "eV_Å²": {"r²SCAN": 375.0, "ZBL": 353.0}}}}]}, "electronic_states": {"about": "In r²SCAN. The screening is the energy as a share of the bare nuclei's repulsion. The spin is the excess of electrons with one spin over those with the other, or 2S. Where S² is well over S(S + 1), the determinant mixes several spin states, and its spin needn't be the true ground state's. Other methods' spins are given where their lowest configuration's differs. A dipole is positive if the second atom's end is. The next configuration's energy is over the lowest's, and is given only where one that was run lies within 1 eV. It has to differ in its numbers of σ, π, δ or φ electrons, or of doubly filled orbitals.", "values": [{"distance_Å": 0.05, "screening": 0.713, "electrons": "11 σ, 8 π", "spin": 1, "S²": 0.75, "highest_filled_level_eV": -2.44, "dipole_D": 1.58, "starts_tried": 5}, {"distance_Å": 0.07, "screening": 0.639, "electrons": "11 σ, 8 π", "spin": 1, "S²": 0.75, "highest_filled_level_eV": -2.4, "dipole_D": 2.86, "starts_tried": 6}, {"distance_Å": 0.1, "screening": 0.545, "electrons": "11 σ, 8 π", "spin": 1, "S²": 0.75, "highest_filled_level_eV": -2.39, "dipole_D": 3.88, "starts_tried": 8}, {"distance_Å": 0.125, "screening": 0.48, "electrons": "11 σ, 8 π", "spin": 1, "S²": 0.75, "highest_filled_level_eV": -2.4, "dipole_D": 4.08, "starts_tried": 8}, {"distance_Å": 0.15, "screening": 0.426, "electrons": "11 σ, 8 π", "spin": 1, "S²": 0.75, "highest_filled_level_eV": -2.42, "dipole_D": 4.04, "starts_tried": 8}, {"distance_Å": 0.2, "screening": 0.347, "electrons": "11 σ, 8 π", "spin": 1, "S²": 0.75, "highest_filled_level_eV": -1.56, "dipole_D": -0.44, "starts_tried": 6}, {"distance_Å": 0.25, "screening": 0.291, "electrons": "11 σ, 8 π", "spin": 1, "S²": 0.75, "highest_filled_level_eV": -4.47, "dipole_D": -0.95, "starts_tried": 5}, {"distance_Å": 0.3, "screening": 0.247, "electrons": "11 σ, 8 π", "spin": 1, "S²": 0.75, "highest_filled_level_eV": -6.67, "dipole_D": -0.53, "starts_tried": 5}, {"distance_Å": 0.35, "screening": 0.207, "electrons": "11 σ, 8 π", "spin": 1, "S²": 0.75, "highest_filled_level_eV": -6.79, "dipole_D": -0.29, "starts_tried": 5}, {"distance_Å": 0.4, "screening": 0.172, "electrons": "11 σ, 8 π", "spin": 1, "S²": 0.75, "highest_filled_level_eV": -6.43, "dipole_D": -0.11, "starts_tried": 5}, {"distance_Å": 0.45, "screening": 0.142, "electrons": "11 σ, 8 π", "spin": 1, "S²": 0.76, "highest_filled_level_eV": -6.0, "dipole_D": 0.06, "starts_tried": 5}, {"distance_Å": 0.5, "screening": 0.117, "electrons": "11 σ, 8 π", "spin": 1, "S²": 0.76, "highest_filled_level_eV": -5.62, "dipole_D": 0.21, "starts_tried": 5}, {"distance_Å": 0.6, "screening": 0.08, "electrons": "11 σ, 8 π", "spin": 1, "S²": 0.76, "highest_filled_level_eV": -5.01, "dipole_D": 0.41, "starts_tried": 5}, {"distance_Å": 0.7, "screening": 0.0567, "electrons": "11 σ, 8 π", "spin": 1, "S²": 0.76, "highest_filled_level_eV": -4.6, "dipole_D": 0.46, "starts_tried": 5}, {"distance_Å": 0.8, "screening": 0.0419, "electrons": "11 σ, 8 π", "spin": 1, "S²": 0.76, "highest_filled_level_eV": -4.33, "dipole_D": 0.14, "starts_tried": 5}, {"distance_Å": 0.9, "screening": 0.0321, "electrons": "11 σ, 8 π", "spin": 1, "S²": 0.76, "highest_filled_level_eV": -4.15, "dipole_D": -0.87, "starts_tried": 5}, {"distance_Å": 1.0, "screening": 0.0247, "electrons": "11 σ, 8 π", "spin": 1, "S²": 0.75, "highest_filled_level_eV": -4.15, "dipole_D": -2.42, "starts_tried": 5}, {"distance_Å": 1.1, "screening": 0.0181, "electrons": "11 σ, 8 π", "spin": 1, "S²": 0.76, "highest_filled_level_eV": -4.78, "dipole_D": -3.01, "starts_tried": 5}, {"distance_Å": 1.2, "screening": 0.0123, "electrons": "11 σ, 8 π", "spin": 1, "S²": 0.76, "highest_filled_level_eV": -5.63, "dipole_D": -3.22, "starts_tried": 6}, {"distance_Å": 1.3, "screening": 0.00732, "electrons": "11 σ, 8 π", "spin": 1, "S²": 0.76, "highest_filled_level_eV": -6.35, "dipole_D": -3.44, "starts_tried": 6}, {"distance_Å": 1.4, "screening": 0.00323, "electrons": "11 σ, 8 π", "spin": 1, "S²": 0.76, "highest_filled_level_eV": -6.09, "dipole_D": -3.73, "starts_tried": 6}, {"distance_Å": 1.5, "screening": -1.34e-05, "electrons": "11 σ, 8 π", "spin": 1, "S²": 0.76, "highest_filled_level_eV": -5.86, "dipole_D": -4.07, "next_configuration_eV": 0.62, "starts_tried": 6}, {"distance_Å": 1.6, "screening": -0.00253, "electrons": "11 σ, 8 π", "spin": 1, "S²": 0.76, "highest_filled_level_eV": -5.66, "dipole_D": -4.45, "next_configuration_eV": 0.22, "starts_tried": 6}]}, "convergence_with_the_basis": [{"distance_Å": 0.125, "r²SCAN_eV": {"double_zeta": 2657.6, "triple_zeta": 2651.5, "quadruple_zeta": 2650.7}, "triple_over_quadruple_in_%": 0.0}, {"distance_Å": 0.4, "r²SCAN_eV": {"double_zeta": 297.3, "triple_zeta": 296.7, "quadruple_zeta": 296.6}, "triple_over_quadruple_in_%": 0.0}, {"distance_Å": 0.9, "r²SCAN_eV": {"double_zeta": 24.96, "triple_zeta": 24.67, "quadruple_zeta": 24.66}, "triple_over_quadruple_in_%": 0.0}, {"distance_Å": 1.3, "r²SCAN_eV": {"double_zeta": 4.018, "triple_zeta": 3.892, "quadruple_zeta": 3.889}, "triple_over_quadruple_in_%": 0.1}], "against_VASP": {"about": "How close VASP's PAW files can come. These are other runs than those above: r²SCAN without spin and with Fermi smearing of 0.3 eV, for the pair and its atoms, so that both codes treat spin and occupations alike. The values are free energies. VASP had its PBE-made files, a cubic box of 11 Å and the stated cutoff. Its error is against PySCF with all electrons, and includes those of its frozen cores, its overlapping spheres, its cutoff and its box, and that of PySCF's basis. The box's reached 3.5% in tests with Cs, at 3 eV. VASP's error is given as a percentage only where the all-electron repulsion is over 3 eV. A null is a run that didn't converge or finish, as VASP's may not where its spheres overlap far.", "values": [{"distance_Å": 0.4, "all_electrons_eV": 296.6, "VASP_eV": {"Li and S at 400 eV": 114.0, "Li_sv and S at 500 eV": 138.6, "Li_AE_GW and S_h at 900 eV": 215.7}, "error_in_%": {"Li and S at 400 eV": -61.6, "Li_sv and S at 500 eV": -53.3, "Li_AE_GW and S_h at 900 eV": -27.3}}, {"distance_Å": 0.45, "all_electrons_eV": 217.4, "VASP_eV": {"Li and S at 400 eV": 93.14, "Li_sv and S at 500 eV": 55.7, "Li_AE_GW and S_h at 900 eV": 162.7}, "error_in_%": {"Li and S at 400 eV": -57.2, "Li_sv and S at 500 eV": -74.4, "Li_AE_GW and S_h at 900 eV": -25.2}}, {"distance_Å": 0.5, "all_electrons_eV": 161.1, "VASP_eV": {"Li and S at 400 eV": 77.29, "Li_sv and S at 500 eV": null, "Li_AE_GW and S_h at 900 eV": 124.2}, "error_in_%": {"Li and S at 400 eV": -52.0, "Li_AE_GW and S_h at 900 eV": -22.9}}, {"distance_Å": 0.6, "all_electrons_eV": 91.96, "VASP_eV": {"Li and S at 400 eV": 55.52, "Li_sv and S at 500 eV": -75.23, "Li_AE_GW and S_h at 900 eV": 75.07}, "error_in_%": {"Li and S at 400 eV": -39.6, "Li_sv and S at 500 eV": -181.8, "Li_AE_GW and S_h at 900 eV": -18.4}}, {"distance_Å": 0.7, "all_electrons_eV": 55.68, "VASP_eV": {"Li and S at 400 eV": 41.83, "Li_sv and S at 500 eV": -79.07, "Li_AE_GW and S_h at 900 eV": 48.18}, "error_in_%": {"Li and S at 400 eV": -24.9, "Li_sv and S at 500 eV": -242.0, "Li_AE_GW and S_h at 900 eV": -13.5}}, {"distance_Å": 0.8, "all_electrons_eV": 35.9, "VASP_eV": {"Li and S at 400 eV": 32.36, "Li_sv and S at 500 eV": -53.38, "Li_AE_GW and S_h at 900 eV": 32.95}, "error_in_%": {"Li and S at 400 eV": -9.9, "Li_sv and S at 500 eV": -248.7, "Li_AE_GW and S_h at 900 eV": -8.2}}, {"distance_Å": 0.9, "all_electrons_eV": 24.38, "VASP_eV": {"Li and S at 400 eV": 24.89, "Li_sv and S at 500 eV": -24.33, "Li_AE_GW and S_h at 900 eV": 23.5}, "error_in_%": {"Li and S at 400 eV": 2.1, "Li_sv and S at 500 eV": -199.8, "Li_AE_GW and S_h at 900 eV": -3.6}}, {"distance_Å": 1.0, "all_electrons_eV": 16.82, "VASP_eV": {"Li and S at 400 eV": 18.13, "Li_sv and S at 500 eV": -4.645, "Li_AE_GW and S_h at 900 eV": 16.69}, "error_in_%": {"Li and S at 400 eV": 7.8, "Li_sv and S at 500 eV": -127.6, "Li_AE_GW and S_h at 900 eV": -0.8}}, {"distance_Å": 1.1, "all_electrons_eV": 11.22, "VASP_eV": {"Li and S at 400 eV": 12.18, "Li_sv and S at 500 eV": 3.745, "Li_AE_GW and S_h at 900 eV": 11.23}, "error_in_%": {"Li and S at 400 eV": 8.6, "Li_sv and S at 500 eV": -66.6, "Li_AE_GW and S_h at 900 eV": 0.1}}, {"distance_Å": 1.2, "all_electrons_eV": 6.976, "VASP_eV": {"Li and S at 400 eV": 7.559, "Li_sv and S at 500 eV": 5.192, "Li_AE_GW and S_h at 900 eV": 6.98}, "error_in_%": {"Li and S at 400 eV": 8.4, "Li_sv and S at 500 eV": -25.6, "Li_AE_GW and S_h at 900 eV": 0.1}}, {"distance_Å": 1.3, "all_electrons_eV": 3.819, "VASP_eV": {"Li and S at 400 eV": 4.158, "Li_sv and S at 500 eV": 3.518, "Li_AE_GW and S_h at 900 eV": 3.816}, "error_in_%": {"Li and S at 400 eV": 8.9, "Li_sv and S at 500 eV": -7.9, "Li_AE_GW and S_h at 900 eV": -0.1}}, {"distance_Å": 1.4, "all_electrons_eV": 1.474, "VASP_eV": {"Li and S at 400 eV": 1.675, "Li_sv and S at 500 eV": 1.54, "Li_AE_GW and S_h at 900 eV": 1.476}}, {"distance_Å": 1.5, "all_electrons_eV": -0.284, "VASP_eV": {"Li and S at 400 eV": -0.16, "Li_sv and S at 500 eV": -0.157, "Li_AE_GW and S_h at 900 eV": -0.279}}, {"distance_Å": 1.6, "all_electrons_eV": -1.567, "VASP_eV": {"Li and S at 400 eV": -1.486, "Li_sv and S at 500 eV": -1.469, "Li_AE_GW and S_h at 900 eV": -1.561}}]}, "notes_on_the_results": {"doubts": ["At 0.2 Å a coupled-cluster amplitude is over 0.25, so one determinant describes the pair poorly, and MP2 and CCSD(T) are less sure there."]}, "run_times": ["a free atom's levels in PySCF, in r²SCAN and then Hartree–Fock, to choose its frozen core, 2 runs (1 atoms): 3 s each on 16 vCPUs (AMD EPYC).", "all-electron runs of a free atom in PySCF: a search of its configurations in r²SCAN, and then LDA, PBE0, ωB97M-V, Hartree–Fock, MP2 and CCSD(T), 2 runs (1 atoms): 7 to 21 s each on 16 vCPUs (AMD EPYC).", "all-electron runs of the pair at each distance in PySCF: a search of its configurations in r²SCAN, and then LDA, PBE0, ωB97M-V, Hartree–Fock, MP2 and CCSD(T) (2 atoms): 332 s on 16 vCPUs (AMD EPYC).", "a search of the pair's configurations, in all-electron Hartree–Fock in PySCF (2 atoms): 16 s on 16 vCPUs (AMD EPYC).", "all-electron r²SCAN single points without spin in PySCF, of the pair and its atoms (2 atoms): 14 s on 16 vCPUs (AMD EPYC)."]}